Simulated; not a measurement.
{"formula": "SrCa5Se6", "space_group": "C2/m", "property": "Seebeck coefficient against doping and temperature", "of": {"carriers": "electrons"}, "method": {"name": "Boltzmann equation at a constant relaxation time, on r²SCAN's bands with spin–orbit coupling and without rVV10", "program": "The DFT code and BoltzTraP2 26.3.1", "known_error": "In our only tests with gaps over 1 eV in r²SCAN, on three oxides and TiCoSb, whose gaps reach 2.2 eV, it fell short of all 14 measured coefficients, typically by a third."}, "notes": ["BoltzTraP2 interpolated the bands from 412 k-points that symmetry leaves distinct, and misses further points near the edges by about 2 meV.", "Each mass is that of one parabolic band with as many electrons and the same conductivity or Seebeck coefficient.", "The values without an axis are for grains of all orientations side by side. In so low a symmetry the axes are the conductivity's principal ones, which are found anew at each doping and temperature.", "While one sign of carrier conducts, the coefficient depends on how the relaxation time changes with energy, and not on its length. The second set of values has scattering in proportion to the density of states, which in doped crystals missed measurements by more, nearly always falling short, and sometimes had the wrong sign.", "The highest power factor is sought among the dopings of 10¹⁷ to 10²¹ per cm³ that give the coefficient the carriers' own sign, and leave the Fermi level within 0.5 eV of the gap.", "Doping only moves the Fermi level in the static crystal's bands, which is crude at 10²¹ per cm³. Phonon drag and polarons are left out, and whether the crystal can be so doped or so heated isn't calculated.", "The remaining notes are on the crystal's structure and ground state.", "The gap in r²SCAN+rVV10 is typically 20 to 30% too narrow, by our tests."], "values": {"net_doping_per_cm3": [1e+18, 1e+19, 1e+20, 1e+21], "seebeck_coefficient_microvolt_per_K": {"300 K": [-495, -299, -124, -29], "600 K": [-585, -387, -198, -57], "900 K": [-636, -438, -245, -84]}, "seebeck_coefficient_with_scattering_by_density_of_states_microvolt_per_K": {"300 K": [-445, -252, -91, -16], "600 K": [-537, -340, -156, -33], "900 K": [-588, -391, -200, -51]}, "seebeck_coefficient_by_axis_microvolt_per_K": {"best conducting": {"300 K": [-495, -299, -124, -29], "600 K": [-585, -388, -199, -61], "900 K": [-639, -441, -248, -90]}, "second": {"300 K": [-494, -299, -124, -31], "600 K": [-586, -389, -200, -55], "900 K": [-637, -439, -246, -79]}, "third": {"300 K": [-496, -300, -125, -28], "600 K": [-582, -385, -195, -55], "900 K": [-632, -434, -241, -83]}}, "conductivity_over_relaxation_time_1e18_per_ohm_m_s": {"300 K": [0.07, 0.7, 6.9, 61], "600 K": [0.068, 0.68, 6.7, 60], "900 K": [0.066, 0.66, 6.5, 58]}, "conductivity_over_relaxation_time_by_axis_1e18_per_ohm_m_s": {"best conducting": {"300 K": [0.07, 0.7, 6.9, 65], "600 K": [0.068, 0.68, 6.7, 63], "900 K": [0.067, 0.66, 6.6, 62]}, "second": {"300 K": [0.07, 0.7, 6.9, 62], "600 K": [0.068, 0.68, 6.7, 61], "900 K": [0.066, 0.66, 6.5, 59]}, "third": {"300 K": [0.069, 0.69, 6.8, 55], "600 K": [0.068, 0.67, 6.6, 55], "900 K": [0.064, 0.64, 6.3, 54]}}, "fermi_level_above_the_conduction_band_bottom_eV": {"300 K": [-0.08, -0.02, 0.07, 0.34], "600 K": [-0.22, -0.1, 0.04, 0.33], "900 K": [-0.38, -0.2, -0.01, 0.32]}, "conductivity_mass_in_electron_masses": {"300 K": [0.4, 0.4, 0.41, 0.46], "600 K": [0.42, 0.42, 0.42, 0.47], "900 K": [0.43, 0.43, 0.43, 0.48]}, "seebeck_mass_in_electron_masses": {"300 K": [1.0, 1.0, 1.0, 0.98], "600 K": [1.0, 1.0, 1.0, 0.97], "900 K": [1.0, 1.0, 1.0, 0.98]}, "highest_power_factor_over_relaxation_time_1e10_W_per_m_K2_s": {"300 K": 11, "600 K": 29, "900 K": 49}, "doping_at_that_power_factor_per_cm3": {"300 K": 9e+19, "600 K": 2e+20, "900 K": 4e+20}, "seebeck_coefficient_at_that_power_factor_microvolt_per_K": {"300 K": -129, "600 K": -139, "900 K": -145}, "gap_of_these_bands_eV": 2.38}, "structure": {"cell": {"a": 7.308, "b": 12.658, "c": 7.307, "beta": 109.48}, "sites": [["Sr", "2a", 0, 0, 0], ["Ca", "2d", 0, 0.5, 0.5], ["Ca", "4g", 0, 0.333, 0], ["Ca", "4h", 0, 0.1658, 0.5], ["Se", "4i", 0.256, 0, 0.7452], ["Se", "8j", 0.2447, 0.3295, 0.7458]], "relaxed_in": "r²SCAN+rVV10", "starting_structure": "a calculated one from the Alexandria database"}, "ground_state": {"method": "r²SCAN+rVV10", "program": "dft", "energy_above_hull_meV_per_atom": 8, "magnetic_order": "none"}, "notes_on_the_results": {"notes": ["The bands have a gap of 2.38 eV, against a gap of 2.51 eV without spin–orbit coupling.", "Within 0.3 eV of their bottom, the conduction bands have minima at the zone-boundary point k = (0, 1, 0) (one valley), at the zone-boundary point k = (0.5, 0.5, −0.5) (2 valleys) and at a point near k = (0.6, 0, −0.38) (2 valleys, 0.30 eV higher). Here k is in the reciprocal axes of the conventional cell. Valleys with a barrier of under 15 meV between them count as one."]}, "run_times": {"this_property": ["r²SCAN single point, 2 runs (12 atoms): 13 s (36 k-points) and 22 s (5×5×5 k-mesh) on 4 vCPUs (AMD EPYC).", "r²SCAN single point with band energies (12 atoms, 36 k-points, bands at 84 k-points): 15 s on 16 vCPUs (AMD EPYC).", "r²SCAN single point with band energies, 2 runs (12 atoms, 36 k-points): 18 s (bands at 30 k-points) and 23 s (bands at 34 k-points) on 4 vCPUs (AMD EPYC).", "r²SCAN+SOC single point with band energies, 3 runs (12 atoms, 36 k-points): from 21 s (bands at 39 k-points) to 1.7 min (bands at 201 k-points) on 16 vCPUs, summing to 3.6 min.", "BoltzTraP2, band interpolation and Boltzmann transport (12 atoms, 11 bands, 412 irreducible k-points): 6 s on 4 vCPUs (AMD EPYC).", "BoltzTraP2, band interpolation and search for valleys (12 atoms, 11 bands, 412 irreducible k-points): 4 s on 4 vCPUs (AMD EPYC).", "Together these used 67 vCPU-minutes."]}}